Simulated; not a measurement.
{"formula": "Ba4Cr2NbS9", "space_group": "P321", "property": "electric field gradients and quadrupole couplings", "method": {"name": "r²SCAN", "program": "dft", "known_error": "In our tests on 74 crystals, none a known magnet or with a U, 83 quadrupole couplings lay typically 10% from the measured ones, but small ones can be far off, and in four salts with nearly degenerate d orbitals Fe's Mössbauer splittings were mostly 1.6 to 3 times too large."}, "notes": ["The gradients are for atoms at rest. Vzz is the tensor's principal value of largest size. A coupling is the size of eQVzz/h, for the isotope's tabulated quadrupole moment Q (Stone, IAEA, INDC(NDS)-0833, 2021). A site's number counts its element's sites in the structure's order.", "The gradients are those of the magnetic state, whose order, uneven filling of the orbitals or slight distortion can give a site a gradient or an asymmetry that the structure's symmetry forbids. Where it makes a site's atoms differ, the largest is given. An NQR line leaves out the hyperfine field of that order, which would split it.", "The remaining notes are on the crystal's structure and ground state.", "r²SCAN can choose the wrong magnetic order, or give one to a crystal that really has none."], "caution": "Some of these results are doubtful; see the notes after them.", "values": {"sites": {"Ba1": {"Vzz_1e21_V_per_m2": 6.29, "asymmetry": 0.33, "isotope": "137Ba", "quadrupole_coupling_size_MHz": 35.9, "highest_NQR_line_MHz": 18.3}, "Ba2": {"Vzz_1e21_V_per_m2": 5.94, "asymmetry": 0.87, "isotope": "137Ba", "quadrupole_coupling_size_MHz": 33.9, "highest_NQR_line_MHz": 18.9}, "Ba3": {"Vzz_1e21_V_per_m2": 7.43, "asymmetry": 0.17, "isotope": "137Ba", "quadrupole_coupling_size_MHz": 42.4, "highest_NQR_line_MHz": 21.3}, "Cr1": {"Vzz_1e21_V_per_m2": -0.94, "asymmetry": 0.0, "isotope": "53Cr", "quadrupole_coupling_size_MHz": 3.39, "highest_NQR_line_MHz": 1.7}, "Cr2": {"Vzz_1e21_V_per_m2": -0.82, "asymmetry": 0.0, "isotope": "53Cr", "quadrupole_coupling_size_MHz": 2.96, "highest_NQR_line_MHz": 1.48}, "Cr3": {"Vzz_1e21_V_per_m2": -1.32, "asymmetry": 0.0, "isotope": "53Cr", "quadrupole_coupling_size_MHz": 4.78, "highest_NQR_line_MHz": 2.39}, "Nb1": {"Vzz_1e21_V_per_m2": -20.8, "asymmetry": 0.0, "Vzz_axis": "along c", "isotope": "93Nb", "quadrupole_coupling_size_MHz": 161, "highest_NQR_line_MHz": 26.8}, "Nb2": {"Vzz_1e21_V_per_m2": -20.7, "asymmetry": 0.0, "Vzz_axis": "along c", "isotope": "93Nb", "quadrupole_coupling_size_MHz": 160, "highest_NQR_line_MHz": 26.7}, "S1": {"Vzz_1e21_V_per_m2": -4.63, "asymmetry": 0.04, "isotope": "33S", "quadrupole_coupling_size_MHz": 7.77, "highest_NQR_line_MHz": 3.89}, "S2": {"Vzz_1e21_V_per_m2": 3.05, "asymmetry": 0.91, "isotope": "33S", "quadrupole_coupling_size_MHz": 5.11, "highest_NQR_line_MHz": 2.89}, "S3": {"Vzz_1e21_V_per_m2": -4.91, "asymmetry": 0.29, "isotope": "33S", "quadrupole_coupling_size_MHz": 8.25, "highest_NQR_line_MHz": 4.18}, "S4": {"Vzz_1e21_V_per_m2": 2.64, "asymmetry": 1.0, "isotope": "33S", "quadrupole_coupling_size_MHz": 4.42, "highest_NQR_line_MHz": 2.55}, "S5": {"Vzz_1e21_V_per_m2": -3.8, "asymmetry": 0.47, "isotope": "33S", "quadrupole_coupling_size_MHz": 6.38, "highest_NQR_line_MHz": 3.31}}}, "structure": {"cell": {"a": 11.971, "c": 9.377}, "sites": [["Ba", "3e", 0.3782, 0, 0], ["Ba", "3f", 0.3168, 0, 0.5], ["Ba", "6g", 0.0444, 0.7072, 0.2433], ["Cr", "2c", 0, 0, 0.3336], ["Cr", "2d", "1/3", "2/3", 0.101], ["Cr", "2d", "1/3", "2/3", 0.4356], ["Nb", "1a", 0, 0, 0], ["Nb", "2d", "1/3", "2/3", 0.7554], ["S", "3f", 0.8444, 0, 0.5], ["S", "6g", 0.014, 0.1648, 0.8234], ["S", "6g", 0.1643, 0.5196, 0.2671], ["S", "6g", 0.188, 0.6889, 0.5878], ["S", "6g", 0.1872, 0.6877, 0.9416]], "relaxed_in": "r²SCAN", "starting_structure": "a guess, made by putting other elements into another crystal's structure, and relaxing or resizing it with learned potentials"}, "ground_state": {"method": "r²SCAN", "program": "dft", "energy_above_hull_meV_per_atom": 0, "magnetic_order": "ferrimagnetic", "kind_of_order_is_decided_in_this_method": false}, "notes_on_the_results": {"notes": ["By Löwdin's projections, Nb1's d orbitals hold 3.84 electrons, and dxy + dx²−y² − (dxz + dyz)/2 − dz² is −0.58, with z along the axis of Vzz; Nb2's d orbitals hold 3.84 electrons, and dxy + dx²−y² − (dxz + dyz)/2 − dz² is −0.57, with z along the axis of Vzz. These counts move charge from anions to cations, so they compare only between sites with like neighbours, and to about 0.03 electron. A positive imbalance makes Vzz more positive, but uneven p orbitals, which aren't counted, often outweigh it.", "Where the asymmetry is near 1, Vzz's sign and axis say little.", "The remaining notes are on the crystal's structure and ground state.", "The magnetic order is undecided, since the lowest states are too close to rank with confidence.", "Without a U, the gap in r²SCAN of a compound with moments on an open d shell can be several times too narrow."]}, "run_times": {"this_property": ["r²SCAN single point with electric field gradients (48 atoms, 48 k-points, spin-polarised): 3.1 min on 16 vCPUs (AMD EPYC).", "r²SCAN single point (48 atoms, 48 k-points, spin-polarised): 4.1 min on 16 vCPUs (AMD EPYC).", "Together these used 1.9 vCPU-hours."]}}